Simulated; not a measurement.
{"formula": "LaAuO2", "space_group": "R-3m", "property": "orbital make-up of the electronic states", "method": {"name": "r²SCAN, with Löwdin's projections of the states", "program": "our DFT code", "known_error": "In our tests on 61 crystals, our DFT code and VASP agreed within 0.05 eV on a centre and 1 point on a share nine times in ten, but another choice of orbitals often changes a share by 10 to 60% of itself, and typically moves a centre by 0.1 eV, or by 0.3 for an early metal's d and 0.7 for a metal's p."}, "notes": ["Our DFT code projects the states on free atoms' orbitals, made orthogonal by Löwdin's method, and our own script averages over energy, so counts and shares are approximate.", "A shell's centre is the mean energy of the middle 80% of its filled states, over all its element's atoms, and its marks are the means around their 10% and 90% points. Its count includes its share of the bonds, so a formally empty shell has one too.", "What a shell has below the lowest energy that is counted, as in the 2s bands of N, O and F, is left out, so its count can be short.", "Energies are from the valence-band top, and states are counted down to −12 eV. A shell may have gaps between its marks, so its centre is a mean and needn't be a level. Weight in a distant band can pull a mark far out, and the centre too.", "The shares of the highest filled and the lowest empty state are means over any states that are degenerate with them. Those within 0.3 eV can differ, since a flatter band nearby can outweigh that state.", "The rest of the states lies in shells that aren't named, such as most elements' outer s, or in no orbital, as between the atoms. Most metals' empty p shells aren't projected on, so their neighbours' counts and shares take in part of that weight.", "The d shell of La is wide enough to take in part of the neighbours' states, so its weight in the filled states can be too high.", "The f shell of La is empty in the free atom, so its count is mixed in from other states, and its weight in the filled states depends much on the projection.", "These states are calculated without spin–orbit coupling, which would split Au 5d.", "The remaining notes are on the crystal's structure and ground state.", "In our tests on compounds of Rh, Ir, Pd, Pt or Au with oxygen or a halogen, the gap in r²SCAN was typically 30 to 50% narrower than HSE06's, which may itself be too wide.", "With spin–orbit coupling a gap in r²SCAN is usually too narrow, so it needn't be nearer the real one than the gap without."], "structure": {"cell": {"a": 3.882, "c": 17.834}, "sites": [["La", "3a", 0, 0, 0], ["Au", "3b", 0, 0, 0.5], ["O", "6c", 0, 0, 0.3878]], "relaxed_in": "r²SCAN", "starting_structure": "a calculated one from the Alexandria database"}, "values": {"filled_shells": {"La 5d": {"electrons_per_atom": 1.1, "centre_eV": -2.82, "lower_mark_eV": -4.7, "upper_mark_eV": -0.6}, "La 4f": {"electrons_per_atom": 0.2, "centre_eV": -1.61, "lower_mark_eV": -3.8, "upper_mark_eV": -0.2}, "Au 5d": {"electrons_per_atom": 9.4, "centre_eV": -2.2, "lower_mark_eV": -4.3, "upper_mark_eV": -0.4}, "O 2p": {"electrons_per_atom": 4.8, "centre_eV": -2.6, "lower_mark_eV": -4.8, "upper_mark_eV": -0.4}}, "shares_within_0.3_eV_of_the_valence_band_top_percent": {"O 2p": 52, "Au 5d": 39, "La 4f": 3, "La 5d": 2, "the rest": 4}, "shares_within_0.3_eV_of_the_conduction_band_bottom_percent": {"La 5d": 49, "O 2p": 8, "La 4f": 2, "Au 5d": 1, "the rest": 38}, "shares_of_the_highest_filled_state_percent": {"O 2p": 55, "Au 5d": 38, "La 4f": 5, "the rest": 2}, "shares_of_the_lowest_empty_state_percent": {"La 5d": 55, "O 2p": 9, "the rest": 36}}, "ground_state": {"method": "r²SCAN", "program": "our DFT code", "energy_above_hull_meV_per_atom": 62, "magnetic_order": "none"}, "run_times": {"this_property": ["Our DFT code, r²SCAN single point with density of states (4 atoms, 8×8×8 k-mesh, 17×17×17 k-mesh for the density of states): 15 s on 4 vCPUs (AMD EPYC)."]}}